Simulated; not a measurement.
{"formula": "Na2Ir(OH)6", "space_group": "P-1", "property": "magnetic ground state among collinear orders", "method": {"name": "r²SCAN+rVV10", "program": "The DFT code, and the DFT code for spin–orbit coupling, in r²SCAN's locally collinear form", "known_error": "On insulators without a U in our tests, it told rightly whether a magnet has a net moment or is an antiferromagnet in 124 of 135, missed measured ordered moments by 0.4 μB on average, and gave an order to 9 of 22 that really have none. Its competing phases and elements may have used one too. Put on one zero, their energies agreed within 0.13 meV per atom in nine of ten, but about one magnetic run in fifty ended in another state."}, "notes": ["The moments are spins alone, and a site's is that within a sphere whose radius is about 0.4 of its atom's shortest bond. That holds only a third to three quarters of a 4d or 5d ion's spin.", "The values with spin–orbit coupling rest on a further run, with no atom moved and the spins started along c. All the others leave it out.", "Without a U, the gap in r²SCAN+rVV10 of a compound with moments on an open d shell can be several times too narrow.", "The magnetic orders were compared without spin–orbit coupling, which is strong on Ir, and can change which is lowest."], "caution": "Some of these results are doubtful; see the notes after them.", "structure": {"cell": {"a": 5.643, "b": 5.706, "c": 5.725, "alpha": 60.53, "beta": 61.25, "gamma": 60.99}, "sites": [["Na", "2i", 0.3362, 0.3307, 0.3349], ["Ir", "1a", 0, 0, 0], ["O", "2i", 0.0915, 0.3632, 0.7871], ["O", "2i", 0.2076, 0.9185, 0.6259], ["O", "2i", 0.3733, 0.7912, 0.0753], ["H", "2i", 0.1078, 0.8244, 0.6208], ["H", "2i", 0.1738, 0.3811, 0.8895], ["H", "2i", 0.3749, 0.8598, 0.1991]], "relaxed_in": "r²SCAN+rVV10", "starting_structure": "a calculated one from the Open Quantum Materials Database"}, "values": {"magnetic_order": "antiferromagnetic", "kind_of_order_is_decided_in_this_method": true, "net_moment_μB_per_formula_unit": 0.0, "site_moments_μB": {"Ir": [0.5, -0.5]}, "with_spin_orbit": {"sizes_of_spin_moments_μB": {"Ir": 0.34}}, "without_it_on_the_same_k_points": {"sizes_of_spin_moments_μB": {"Ir": 0.5}}, "list_of_orders_from_another_structure_or_filling": [{"order": "the ground state's order (spins opposed in 2/3 of the Ir–Ir pairs at 5.68 Å)", "energy_meV_per_magnetic_atom": -56}, {"order": "spins opposed in 1/3 of the Ir–Ir pairs at 5.68 Å", "energy_meV_per_magnetic_atom": -55}, {"order": "parallel spins", "energy_meV_per_magnetic_atom": 0}, {"order": "spins opposed in all of the Ir–Ir pairs at 5.68 Å", "energy_meV_per_magnetic_atom": 11.7}]}, "ground_state": {"method": "r²SCAN+rVV10", "program": "The DFT code, and the DFT code for spin–orbit coupling, in r²SCAN's locally collinear form", "energy_above_hull_meV_per_atom": 21}, "notes_on_the_results": {"notes": ["By their coarse meshes of k-points, the list's energies can be several meV off.", "The crystal's relaxation began in space group R-3 with 15 atoms in the primitive cell, and didn't keep that symmetry.", "Spins are opposed in all of the Ir–Ir pairs at 5.64 Å and in none at 5.71 Å. The spins form alternating (101) layers, 4.0 Å apart.", "This is the lowest state found from seven collinear starts. The list's distances and energies, per Ir, are from rougher runs with fewer k-points, on the structure to which parallel spins first relaxed. With the two compared states relaxed and with the full k-points, this state lies 1.2 meV per Ir below parallel spins. The list leaves out the state without moments, which lies at +162. In the list, the states at 0 and +11.7 are metals.", "The starting structure's symmetry leaves electrons in a partly filled degenerate level, which this order's lower symmetry splits. Parallel spins weren't found with the same distortion, so the small difference between the two may hold more than a coupling of the spins.", "The list is from before parallel spins gained 124 meV per Ir, so its differences hold much of that gain, and aren't couplings of the spins.", "The two runs' gaps are 0.74 eV with the coupling and 0.60 eV without it, and the gap that is given adds that change to the ground state's own. The spins' common axis was held where it started, and another may be lower in energy.", "With spin–orbit coupling, Ir's spin density can point many ways within each atom, and r²SCAN has no unique form for that. The run with it takes the locally collinear form, which follows the spin's direction at each point. The gap and Ir's spin can depend strongly on that choice, and on the code. The projected form, which is the DFT code's default and takes only the spin along one axis, tends to give narrower gaps, and the multicollinear form wider ones. None is known to be the most accurate.", "The integral of the spin density's size, whatever its direction, is 1.08 μB per formula unit with the coupling and 1.08 without it."]}}